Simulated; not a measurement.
{"formula": "NbW6Mo", "space_group": "Cmmm", "property": "relaxed structure and formation energy", "method": {"name": "r²SCAN", "program": "dft", "known_error": "On alloys and other crystals with few anions or none in our tests, it missed measured formation enthalpies by 0.05 eV per atom and volumes by 1.5% on average. Its competing phases and elements may have used any of our builds. Put on one zero, their energies agreed within 0.13 meV per atom in nine of ten, but about one magnetic run in fifty ended in another state."}, "notes": ["A learned potential took the relaxation's first steps, and DFT finished it. No distortion of lower symmetry was looked for, except any that an order of spins or orbitals brings, so the crystal may be unstable against one.", "The values with spin–orbit coupling rest on a further run, with no atom moved. All the others leave it out.", "The hull is built from a list of measured and predicted phases of these elements, in the same method. Most of those were relaxed by a learned potential and then loosely by DFT, which in a few left the potential's cell as it was.", "In our tests the cohesive energies of 22 transition metals missed by 0.4 eV per atom on average, and a compound carries its elements' errors in proportion.", "The states at the Fermi level are averaged over about 0.1 eV.", "A label such as W1 counts that element's sites, in the structure's order.", "The formation energy is relative to bcc Nb, bcc W and bcc Mo."], "caution": "Some of these results are doubtful; see the notes after them.", "values": {"formation_energy_eV_per_atom": -0.032, "energy_above_hull_meV_per_atom": 14, "cohesive_energy_eV_per_atom": 7.52, "band_gap_eV": 0.0, "states_at_fermi_level_per_eV_per_atom": 0.39, "unenhanced_sommerfeld_coefficient_mJ_per_K2_per_mol_of_atoms": 0.91, "density_g_per_cm3": 16.67, "volume_Å3_per_atom": 16.09, "magnetic_order": "none", "formation_energy_with_spin_orbit_eV_per_atom": -0.026, "band_gap_with_spin_orbit_eV": 0.0, "states_at_fermi_level_with_spin_orbit_per_eV_per_atom": 0.37, "dimensions_of_bonding": 3, "is_polar": false, "nearest_neighbours_Å": {"Nb–W": 2.75, "W–Mo": 2.75, "W–W": 2.75}, "neighbours": {"Nb": "12 W (4 at 2.75, 4 at 2.76 and 4 at 3.18 Å) and 2 Mo at 3.18 Å", "W1": "2 Nb at 2.75 Å, 2 Mo at 2.75 Å and 10 W (4 at 2.76 and 6 at 3.18 Å)", "W2": "2 Mo at 2.75 Å, 10 W (4 at 2.75 to 2.76 and 6 at 3.15 to 3.21 Å) and 2 Nb at 2.76 Å", "W3": "10 W (2 at 2.75, 6 at 2.76 and 2 at 3.18 Å), 2 Nb at 3.18 Å and 2 Mo at 3.18 Å", "Mo": "12 W (8 at 2.75 and 4 at 3.18 Å) and 2 Nb at 3.18 Å"}, "lowest_mixture_of_other_formulas": [{"formula": "NbW5", "space_group": "Cmmm", "share_of_atoms": 0.375, "formation_energy_eV_per_atom": -0.05, "structure_is_from": "Alexandria"}, {"formula": "W", "share_of_atoms": 0.344}, {"formula": "Nb2W3Mo4", "space_group": "P-3m1", "share_of_atoms": 0.281, "formation_energy_eV_per_atom": -0.096, "structure_is_from": "Alexandria"}], "energy_above_that_mixture_meV_per_atom": 14}, "structure": {"cell": {"a": 6.364, "b": 8.991, "c": 4.499}, "sites": [["Nb", "2a", 0, 0, 0], ["W", "4e", 0.25, 0.25, 0], ["W", "4h", 0.2522, 0, 0.5], ["W", "4j", 0, 0.2497, 0.5], ["Mo", "2b", 0.5, 0, 0]], "relaxed_in": "r²SCAN", "before_relaxation": {"source": "a calculated one from the Alexandria database", "space_group": "Cmmm", "cell": {"a": 6.405, "b": 9.021, "c": 4.523}, "sites": [["Nb", "2a", 0, 0, 0], ["W", "4e", 0.25, 0.25, 0], ["W", "4h", 0.2521, 0, 0.5], ["W", "4j", 0, 0.2498, 0.5], ["Mo", "2b", 0.5, 0, 0]]}}, "notes_on_the_results": {"notes": ["Another structure of this formula, one from OQMD in space group P4/mmm, lies 4 meV per atom below the crystal, which counts as a tie, and has nearly the same volume.", "No lower state came from starting with parallel spins."]}, "run_times": {"relaxation_and_ground_state": ["The learned potential PET-MAD, first guess at the structure, which DFT may not use (8 atoms): 7 s on 4 vCPUs (AMD EPYC).", "r²SCAN single point, 5 runs (8 atoms): from 7 s (240 k-points, light settings) to 36 s (240 k-points, spin-polarised, light settings) on 4 vCPUs (Intel Xeon), summing to 86 s.", "r²SCAN relaxation, 2 runs (8 atoms): 9 s (256 k-points, 7 steps) and 11 s (672 k-points, 5 steps) on 16 vCPUs (AMD EPYC).", "r²SCAN single point with band energies (8 atoms, 360 k-points, bands at 283 k-points): 8 s on 16 vCPUs (AMD EPYC).", "r²SCAN single point with density of states (8 atoms, 216 k-points, 1,728-point k-mesh for the density of states): 12 s on 16 vCPUs (AMD EPYC).", "r²SCAN+SOC single point with density of states (8 atoms, 216 k-points, 1,728-point k-mesh for the density of states): 31 s on 16 vCPUs (AMD EPYC).", "Together these used 25 vCPU-minutes."]}}